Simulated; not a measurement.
{"formula": "ErPt2Si2", "space_group": "P4/nmm", "property": "vacancy", "of": {"defect": "Pt vacancy", "site": ["Pt", "2a", 0.75, 0.25, 0], "charge": 0}, "method": {"name": "r²SCAN supercell, relaxed in a fixed cell", "program": "our DFT code", "known_error": "In 25 pure metals the vacancy's energy was 0.3 eV from the measured one on average and up to 1.1 eV off; no alloy or metallic compound was checked, and of magnetic compounds only two oxides, whose O vacancies were 0.3 and 0.9 eV too high."}, "notes": ["It is in a supercell of 80 atoms that repeats every 11.7 Å.", "The 4f electrons of Er are held in the core, so their moments are left out, and their number can't change beside a vacancy.", "In the compound the chemical potential of Pt is at most its element's, and wherever it is lower, the vacancy costs less by as much.", "An element's sites are numbered in the order in which the structure lists them.", "The values leave out spin–orbit coupling.", "The remaining notes are on the crystal's structure and ground state.", "Er is calculated as trivalent, with its 4f electrons held in the core, so their moment and levels are left out. Its PAW file is pslibrary's, regenerated with an added f projector that was set by agreement with VASP.", "The ground state's values with spin–orbit coupling are our DFT code's without it, plus the changes that VASP finds in r²SCAN, since our DFT code can't add it with our PAW files that hold 4f electrons in the core."], "values": {"formation_energy_with_its_atom_put_in_its_element_eV": 1.8, "the_same_with_no_atom_moved_eV": 1.98, "element_as": "fcc Pt (space group Fm-3m)", "change_of_net_moment_without_4f_moments_muB": 0.0}, "structure": {"origin_choice": 2, "cell": {"a": 4.136, "c": 9.886}, "sites": [["Er", "2c", 0.25, 0.25, 0.2516], ["Pt", "2a", 0.75, 0.25, 0], ["Pt", "2c", 0.25, 0.25, 0.6258], ["Si", "2b", 0.75, 0.25, 0.5], ["Si", "2c", 0.25, 0.25, 0.865]], "relaxed_in": "r²SCAN", "starting_structure": "a calculated one from the Materials Project"}, "ground_state": {"method": "r²SCAN", "program": "our DFT code", "energy_above_hull_meV_per_atom": 0, "magnetic_order_without_4f_moments": "none"}, "notes_on_the_results": {"notes": ["Of the sites that DFT relaxed, the cheapest is Pt1.", "Relaxing moves the nearest atoms: 4 Si by 0.03 Å inwards; 4 Pt by 0.03 Å inwards.", "A learned potential (PET-OMat) gave DFT its first guess, and found no other low minimum by pushing the atoms around this vacancy. A further site was relaxed only with that potential, which puts Pt2 higher, though it can misrank them."]}, "run_times": {"this_property": ["The learned potential PET-OMat, relaxations of a supercell with a vacancy (79 atoms, 2 defect positions): 35 s on 16 vCPUs (AMD EPYC).", "Our DFT code, r²SCAN relaxation in a fixed cell, 2 runs (16 k-points): 40 s (80 atoms, 4 steps) and 49 s (79 atoms, 6 steps) on 16 vCPUs (AMD EPYC).", "Our DFT code, r²SCAN single point, 4 runs (79 atoms): from 28 s (16 k-points) to 2.1 min (5×5×5 k-mesh) on 16 vCPUs (AMD EPYC), summing to 4.7 min.", "Our DFT code, r²SCAN single point, 2 runs (10 atoms): 10 s (128 k-points) and 28 s (1,000 k-points) on 4 vCPUs (AMD EPYC).", "Together these used 1.9 vCPU-hours.", "Its runs, timed or not, include those on the perfect crystal, but not any shared ones behind its element's energy."]}}